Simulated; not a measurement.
{"formula": "Ge2SiF8", "space_group": "C2/m", "property": "spin–orbit splittings at the band edges", "method": {"name": "r²SCAN with spin–orbit coupling", "program": "dft", "known_error": "In our tests on 11 semiconductors with no atom heavier than tellurium, r²SCAN's split-off energies were typically 5% under the measured ones (in Carrier and Wei, arXiv:cond-mat/0403409), while its gaps are usually too narrow, and its spin splittings have had only one test against measurement (Sakano et al., arXiv:1205.3005)."}, "notes": ["The bands, and so the gap, were made self-consistent with spin–orbit coupling, with no atom moved.", "The crystal has an inversion, which with time reversal keeps every level twofold, so no band's spins are split.", "Coordinates of k are in the reciprocal axes of the conventional cell.", "The remaining notes are on the crystal's structure and ground state.", "The gap of a halide in r²SCAN+rVV10 is typically 25 to 35% too narrow, by our tests."], "structure": {"cell": {"a": 9.039, "b": 6.758, "c": 6.202, "beta": 122.6}, "sites": [["Ge", "4i", 0.308, 0, 0.7526], ["Si", "2a", 0, 0, 0], ["F", "4i", 0.0684, 0, 0.7957], ["F", "4i", 0.4239, 0, 0.1121], ["F", "8j", 0.1511, 0.1767, 0.1808]], "relaxed_in": "r²SCAN+rVV10", "starting_structure": "a calculated one from the Alexandria database"}, "values": {"r²SCAN_gap_without_the_coupling_eV": 5.37, "r²SCAN_gap_with_the_coupling_eV": 5.36, "valence_top_at": "near k = (0.6, 0.49, −0.37)", "conduction_bottom_at": "zone-boundary point k = (0.5, 0.5, −0.5)", "valence_spin_splitting_meV": 0, "valence_spin_splitting_coefficient_α_eV_Å": 0, "conduction_spin_splitting_meV": 0, "conduction_spin_splitting_coefficient_α_eV_Å": 0}, "ground_state": {"method": "r²SCAN+rVV10", "program": "dft", "energy_above_hull_meV_per_atom": 38, "magnetic_order": "none"}, "notes_on_the_results": {"notes": ["Without the coupling, neither edge is a threefold level that lies clear of the other bands, so no split-off energy is given."]}, "run_times": {"this_property": ["r²SCAN single point, 2 runs (11 atoms): 10 s (60 k-points) and 17 s (240 k-points) on 4 vCPUs (AMD EPYC).", "r²SCAN single point with band energies (11 atoms, 60 k-points, bands at 116 k-points): 10 s on 16 vCPUs (AMD EPYC).", "r²SCAN single point with band energies, 2 runs (11 atoms, 60 k-points): 10 s (bands at 15 k-points) and 13 s (bands at 47 k-points) on 4 vCPUs (AMD EPYC).", "r²SCAN+SOC single point with band energies (11 atoms, 60 k-points, with a search for the band edges over many further k-points): 12 s on 16 vCPUs (AMD EPYC).", "Together these used 9.2 vCPU-minutes."]}}